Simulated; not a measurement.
{"property": "how strain changes a hop's barrier", "host": "polar orthorhombic HfO2", "formula": "HfO2", "defect": "C on a site of O paired with a vacancy of O", "symbol": "C_O–v_O", "method": "Plane-wave PAW DFT, in a supercell of 144 sites with one k-point away from Γ, Gaussian smearing of 0.01 eV and no symmetry, at 0 K and without vibrations, dispersion or spin–orbit coupling. The starts are the lowest form and the highest saddle of the lowest path for long-range travel that a search with elastic bands had found in r²SCAN, without strain and with an older build. That path keeps the vacancy within 4.3 Å of the guest. r²SCAN relaxed the atoms to 0.005 eV/Å without strain, and to 0.01 at each strain of the series. The saddle, to twice those forces, came from a minimum-mode search that tested its curvature and order once but not its ends, and was mostly followed by relaxations across that mode and our own Newton steps along it. HSE06 and PBEsol each moved the atoms again, without strain. Each method has its own lattice and elastic constants, and its cutoff's middle is 570 eV in r²SCAN, 510 eV in HSE06 and 510 eV in PBEsol. Each relaxed cell was searched for lower electronic states. A strained one starts from the unstrained structure and magnetic order, so another form may come lower under strain. Dipoles come from the stress less the perfect supercell's, averaged over the defect's own symmetry.", "known_error": "This kind missed its check against measurements. The main methods missed five measured migration volumes, all small, by 93% of their mean size on average. Only one was in a host with a gap, germanium, where r²SCAN has the right sign but over twice the size. No saddle's anisotropy was checked. A migration volume can depend on the supercell's size, mostly in oxides and Ge. In r²SCAN a larger supercell changed 13 of 77 migration volumes by over 10% and 0.5 Å³, with a median of 19% among those. Ten of them were among the 32 in oxides, and two among the five in Ge.", "definitions": "Strain and stress are positive in tension. The conventional cell's a lies along x and its b in the plane of x and y, and tensors are listed as xx, yy, zz, yz, xz and xy. The elastic dipole is minus the formation energy's slope in the strain, with the atoms' chemical potentials fixed. The relaxation volume is that energy's slope in the pressure, where 1 Å³ is 6.24 meV/GPa. It's the crystal's change of volume at a fixed number of sites. An atom's listed neighbours are only its nearest, and may leave out bonds that are over about a tenth longer. So these volumes and the series leave out the new site that a vacancy's atom may take elsewhere, which its formation volume and enthalpy would include. The barrier is the saddle's energy over the lowest form's, which needn't lie beside it, and leaves out the defect's formation. The migration dipole is the saddle's less the mean over the lowest form's orientations, and a positive migration volume means that pressure raises the barrier. Under biaxial strain the crystal is a film on the named plane with a free face, and under uniaxial stress a bar along the named direction with free sides, both by linear elasticity.", "notes": ["Another saddle on the path lay within 0.15 eV of this one, and could become the highest under strain.", "This charge needn't be the stable one at a given Fermi level.", "The series changes the barrier by more than the margin at which the search met another form and another path's top. No such rival was strained, so at the larger strains this needn't be the barrier to travel.", "Without strain, one such path runs only along one line, or any equivalent one, and the search found none as low that spreads further."], "host_crystal": {"space_group": "Pca2_1", "a_b_c_Å": {"r²SCAN": [5.246, 5.03, 5.059], "HSE06": [5.245, 5.034, 5.061], "PBEsol": [5.228, 5.018, 5.042]}, "volume_per_atom_Å3": {"r²SCAN": 11.12, "HSE06": 11.14, "PBEsol": 11.02}, "bulk_modulus_GPa": {"r²SCAN": 223, "HSE06": 222, "PBEsol": 222}, "elastic_constants_in_r²SCAN_GPa": {"C11": 391, "C12": 149, "C13": 112, "C22": 419, "C23": 134, "C33": 411, "C44": 98, "C55": 94, "C66": 138}, "band_gap_eV": {"r²SCAN": 4.94, "HSE06": 6.09, "PBEsol": 4.34}, "gap_under_pressure_meV_per_GPa": {"r²SCAN": 11.1, "HSE06": 8.8, "PBEsol": 11.4}}, "lowest_form": {"charge": 0, "net_spin_μB": 0, "structure_in_r²SCAN": {"point_group_within_0.1_Å": "1", "in_words": "One C has 4 Hf at 2.10 to 2.31 Å, and lies 0.82 Å from a site of O, which in the perfect crystal has 3 neighbours at a mean 2.10 Å. A site of O, which in the perfect crystal has 3 neighbours at a mean 2.10 Å, is empty, with 3 Hf at 2.16 to 2.32 Å from its middle. The host's other largest moves are O by 0.42 Å and O by 0.32 Å.", "nearest_atoms_Å": ["C -0.96 -0.18 -0.14", "Hf 0.04 -1.70 0.93", "Hf 0.19 1.11 -1.66", "Hf -2.40 1.16 0.80", "Hf -2.02 -1.40 -1.61", "O 1.66 2.23 -0.37", "Hf 2.87 1.24 0.95", "O -0.56 -0.40 -2.77"]}, "Bader_charges_and_volumes_in_r²SCAN": "C -2.04 e and 18.0 Å³; the perfect host's Hf +2.74 e and 9.8 Å³; the perfect host's O -1.37 e and 11.8 Å³", "elastic_dipole_eV": {"r²SCAN": [-3.9, 10.6, 12.0, 2.4, 4.5, 0.1], "HSE06": [-4.2, 10.3, 11.6, 2.5, 4.4, 0.3], "PBEsol": [-4.1, 9.7, 11.4, 2.2, 4.4, 0.1]}, "relaxation_volume_Å3": {"r²SCAN": 4.3, "HSE06": 3.9, "PBEsol": 4.1}}, "saddle": {"charge": 0, "net_spin_μB": 0, "structure_in_r²SCAN": {"point_group_within_0.1_Å": "1", "in_words": "One C has 4 Hf at 2.10 to 2.17 Å, and lies on a site of O, which in the perfect crystal has 4 neighbours at a mean 2.18 Å. One O lies between the sites, with 2 Hf at 1.93 to 1.97 Å. A site of O, which in the perfect crystal has 4 neighbours at a mean 2.18 Å, is empty, with 2 Hf at 2.19 to 2.22 Å and 2 Hf at 2.40 to 2.51 Å from its middle. A site of O, which in the perfect crystal has 4 neighbours at a mean 2.18 Å, is empty, with 4 Hf at 2.27 to 2.47 Å from its middle. The host's other largest moves are Hf by 0.38 Å and Hf by 0.33 Å.", "nearest_atoms_Å": ["C -1.09 -0.24 -1.79", "O 0.34 0.26 0.58", "Hf 0.24 1.43 2.10", "Hf 0.47 -1.21 -0.73", "Hf -2.47 -1.14 -3.10", "Hf -2.09 1.22 -0.64", "Hf 0.07 1.08 -3.06", "Hf 3.18 1.25 -0.72", "Hf -2.56 -1.27 2.01", "Hf 2.89 -1.41 2.06"]}, "Bader_charges_and_volumes_in_r²SCAN": "C -1.93 e and 14.7 Å³; O -1.33 e and 13.9 Å³", "elastic_dipole_eV": {"r²SCAN": [7.8, 19.7, 12.0, 0.2, -6.2, -0.5], "HSE06": [7.9, 20.0, 13.0, 0.3, -6.8, -0.4], "PBEsol": [6.4, 18.7, 11.8, 0.6, -6.5, -0.5]}, "relaxation_volume_Å3": {"r²SCAN": 9.2, "HSE06": 9.5, "PBEsol": 8.8}}, "hop": {"largest_moves_between_its_ends": "O by (-2.3, -0.3, 0.1) Å", "barrier_eV": {"r²SCAN": 1.5, "HSE06": 1.54, "PBEsol": 1.48}, "migration_dipole_eV": {"r²SCAN": [11.6, 9.2, 0.0, 0.2, -6.2, -0.5], "HSE06": [12.1, 9.8, 1.3, 0.3, -6.8, -0.4], "PBEsol": [10.5, 9.1, 0.4, 0.6, -6.5, -0.5]}, "migration_volume_Å3": {"r²SCAN": 4.9, "HSE06": 5.6, "PBEsol": 4.6}, "slopes_of_the_barrier": {"meV_per_%_of_biaxial_strain": {"(0 0 1)": {"r²SCAN": -208, "HSE06": -211, "PBEsol": -193}}, "meV_per_%_of_strain_under_uniaxial_stress": {"[1 0 0]": {"r²SCAN": -89, "HSE06": -91, "PBEsol": -75}}}, "classical_rates_with_an_assumed_prefactor_of_1e13_per_s": {"at_400_°C": {"log10_of_hops_per_s": {"r²SCAN": 1.8, "HSE06": 1.5, "PBEsol": 1.9}, "factor_at_1_GPa_of_pressure": {"r²SCAN": 0.59, "HSE06": 0.55, "PBEsol": 0.61}, "range_of_the_methods_in_decades": 0.5}}}, "agreement_of_the_methods": "Each of the defect's volumes and slopes has 3 methods. Of the 5 that aren't close to zero, they agree on every sign, and their range is a median 8% of the largest size.", "series_in_r²SCAN": {"hydrostatic_pressure": {"volume_change_%": [-1.5, 0.0, 1.5], "pressure_GPa": [3.49, 0.0, -3.19], "lowest_form": {"change_in_formation_energy_meV": [89, 0, -89], "mean_distance_from_C_to_its_4_nearest_Hf_Å": [2.185, 2.194, 2.204], "mean_distance_from_an_empty_site_of_O_to_its_neighbours_Å": [2.227, 2.242, 2.258]}, "saddle": {"change_in_formation_energy_meV": [190, 0, -192], "mean_distance_from_C_to_its_4_nearest_Hf_Å": [2.118, 2.126, 2.134], "mean_distance_from_an_empty_site_of_O_to_its_neighbours_less_any_that_has_left_its_site_Å": [2.333, 2.346, 2.36]}, "barrier_eV": [1.597, 1.496, 1.393]}, "biaxial_strain_on_(0 0 1)": {"strain_%": [-2.0, -1.0, 0.0, 1.0, 2.0], "stress_GPa": [-10.48, -5.03, 0.0, 4.53, 8.4], "volume_change_per_unit_strain": 1.4, "lowest_form": {"change_in_formation_energy_meV": [-42, -13, 0, -4, -26], "mean_distance_from_C_to_its_4_nearest_Hf_Å": [2.176, 2.185, 2.194, 2.203, 2.212], "mean_distance_from_an_empty_site_of_O_to_its_neighbours_Å": [2.213, 2.227, 2.242, 2.257, 2.272]}, "saddle": {"change_in_formation_energy_meV": [337, 188, 0, -212, -430], "mean_distance_from_C_to_its_4_nearest_Hf_Å": [2.111, 2.119, 2.126, 2.135, 2.144], "mean_distance_from_an_empty_site_of_O_to_its_neighbours_less_any_that_has_left_its_site_Å": [2.329, 2.339, 2.346, 2.356, 2.367]}, "barrier_eV": [1.875, 1.697, 1.496, 1.287, 1.091]}, "uniaxial_stress_along_[1 0 0]": {"strain_%": [-1.0, 0.0, 1.0], "stress_GPa": [-3.38, 0.0, 3.15], "volume_change_per_unit_strain": 0.52, "lowest_form": {"change_in_formation_energy_meV": [-97, 0, 86], "mean_distance_from_C_to_its_4_nearest_Hf_Å": [2.191, 2.194, 2.197], "mean_distance_from_an_empty_site_of_O_to_its_neighbours_Å": [2.236, 2.242, 2.249]}, "saddle": {"change_in_formation_energy_meV": [-14, 0, -6], "mean_distance_from_C_to_its_4_nearest_Hf_Å": [2.123, 2.126, 2.13], "mean_distance_from_an_empty_site_of_O_to_its_neighbours_less_any_that_has_left_its_site_Å": [2.346, 2.346, 2.349]}, "barrier_eV": [1.578, 1.496, 1.403]}}, "run_times": ["r²SCAN relaxation and search for lower states of the perfect supercell, in the DFT code (144 atoms): 171 s on 16 vCPUs (AMD EPYC).", "r²SCAN relaxation and search for lower states, in the DFT code (143 atoms): 131 s on 16 vCPUs (AMD EPYC).", "r²SCAN relaxations and searches for lower states under strain of the perfect supercell, in the DFT code, 3 runs (144 atoms): 252 to 462 s each on 16 vCPUs (AMD EPYC).", "r²SCAN relaxations and searches for lower states under strain, in the DFT code (143 atoms): 1,061 s on 16 vCPUs (AMD EPYC).", "r²SCAN saddle search and search for lower states, in the DFT code (143 atoms): 576 s on 16 vCPUs (AMD EPYC).", "r²SCAN saddle searches and searches for lower states under strain, in the DFT code (143 atoms): 1,267 s on 16 vCPUs (AMD EPYC).", "HSE06 relaxation and search for lower states of the perfect supercell, in the DFT code (144 atoms): 43 s on one H200.", "HSE06 relaxation and search for lower states, in the DFT code (143 atoms): 58 s on one H200.", "HSE06 saddle search and search for lower states, in the DFT code (143 atoms): 46 s on one H200.", "PBEsol relaxation and search for lower states of the perfect supercell, in the DFT code (144 atoms): 105 s on 8 vCPUs (AMD EPYC).", "PBEsol relaxation and search for lower states, in the DFT code (143 atoms): 173 s on 8 vCPUs (AMD EPYC).", "PBEsol saddle search and search for lower states, in the DFT code (143 atoms): 241 s on 8 vCPUs (Intel Xeon)."]}